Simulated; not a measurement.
{"formula": "GaTe", "space_group": "C2/m", "property": "an insulator's gap by self-consistent GW, with excitons in the screening", "method": {"name": "QSGW with the vertex, starting from the crystal as relaxed in r²SCAN+rVV10", "program": "VASP 6.6.1; our DFT code", "as_run": ["QSGW with the vertex, by VASP on top of our DFT code's G₀W₀, on the structure that r²SCAN+rVV10 relaxed in our DFT code, without spin–orbit coupling or phonons. Starting from HSE06, the levels and orbitals are iterated in both G and the screening, first plainly and then with the attraction between electrons and holes in the screening."], "by_quantity": ["band gap, least direct gap: QSGW with the vertex"], "in_general": "Quasiparticle self-consistent GW, with a vertex that adds the attraction between electrons and holes to its screening, and so removes most of plain QSGW's excess. A like method missed measured gaps by 0.3 eV on average over 101 crystals (Großmann and colleagues, 2025). Spin–orbit coupling and phonons, which both narrow gaps, are left out. Our DFT code calculates the first step and VASP the further cycles. Our own scripts extrapolate the first step in plane waves and k-points, add the cycles' change, corrected for their coarse mesh, and interpolate onto denser bands.", "caveats": ["The vertex's step is from 3 k-points, with 57 filled bands and 58 empty ones. The numerical error is about ±0.23 eV, its largest part from the vertex's bands and cycles."]}, "notes": ["QSGW with the vertex, by VASP on top of our DFT code's G₀W₀, on the structure that r²SCAN+rVV10 relaxed in our DFT code, without spin–orbit coupling or phonons. Starting from HSE06, the levels and orbitals are iterated in both G and the screening, first plainly and then with the attraction between electrons and holes in the screening.", "The attraction between electrons and holes makes the electrons screen more strongly, and that is what narrows the gap.", "Spin–orbit coupling on Te can narrow the gap by tenths of an eV or more where its p or d states form a band edge, above all a degenerate one."], "structure": {"cell": {"a": 17.595, "b": 4.084, "c": 10.542, "beta": 105.27}, "sites": [["Ga", "4i", 0.0629, 0, 0.0825], ["Ga", "4i", 0.2604, 0, 0.6987], ["Ga", "4i", 0.3623, 0, 0.5829], ["Te", "4i", 0.0409, 0, 0.3254], ["Te", "4i", 0.3395, 0, 0.3248], ["Te", "4i", 0.345, 0, 0.9481]], "relaxed_in": "r²SCAN+rVV10", "starting_structure": "a measured one from the Crystallography Open Database"}, "values": {"band_gap_by_QSGW_with_the_vertex_in_eV": 1.96, "least_direct_gap_by_QSGW_with_the_vertex_in_eV": 1.97}, "notes_on_the_results": {"notes": ["Band gap by QSGW with the vertex: 1.96 eV, indirect, from the zone-boundary point k = (1, 0, −0.5) to a point near k = (0.96, 0, −0.34). At their nearest, the two edges' k-points lie 0.10 Å⁻¹ apart. The least direct gap is 1.97 eV, at a point near k = (1, 0, −0.39). Here k is in the reciprocal axes of the conventional cell.", "Between the two edge states HSE06 gives a gap of 1.67 eV, one step of GW from it gives 2.05, QSGW gives 2.21 and QSGW with the vertex gives 1.96."], "on_the_method": {"uncertainty_of_the_calculation": {"band gap": "0.23 eV"}}}, "run_times": {"this_calculation": ["Our DFT code, G₀W₀@HSE06 quasiparticle energies with their ground state, 2 runs (12 atoms, 917 bands, 100 eV screening cutoff): 12 min (15 k-points) and 18 min (10 k-points) on 16 vCPUs (Intel Xeon).", "Our DFT code, G₀W₀@r²SCAN quasiparticle energies with their ground state (12 atoms, 3 k-points, 917 bands, 100 eV screening cutoff): 2.6 min on 4 vCPUs (Intel Xeon).", "Our DFT code, G₀W₀@r²SCAN quasiparticle energies with their ground state, 2 runs (12 atoms, 3 k-points): 65 s (1,004 bands, 105 eV screening cutoff) and 5.7 min (1,870 bands, 165 eV screening cutoff) on 16 vCPUs (Intel Xeon).", "Our DFT code, G₀W₀@r²SCAN quasiparticle energies with their ground state (12 atoms, 3 k-points, 3,590 bands, 260 eV screening cutoff): 7.0 min on 60 vCPUs (AMD EPYC).", "Our DFT code, r²SCAN+rVV10 single point with band energies, 2 runs (12 atoms, 36 k-points): 19 s (bands at 1 k-point) and 37 s (bands at 8 k-points) on 4 vCPUs."]}}